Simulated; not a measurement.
{"series": "Loss of an alkene from NEt2 in MMe2(NEt2), in the gas", "what_changes": "the central atom, M", "about": "These values are gathered from the members' own records, and the series may have further members that aren't given here. A pair of members is compared in the methods that have both. The methods disagree on it if two put it in opposite orders, each by more than any stated margin, and it's otherwise too close to tell if one is within that margin. Signs are counted likewise. A percentage is null where the mean size is within the margin. Agreement between methods doesn't show that they're right.", "quantities": [{"quantity": "the reaction's enthalpy at 298 K, in kJ/mol", "methods_and_checks": ["Single points, in Gaussian bases, on PBE0-D3(BJ) structures, with shared vibrational and spin–orbit terms. CCSD(T) is in a triple-zeta basis, with MP2's correction to quadruple zeta. A member may never have been made. The check that follows covers only the members that are marked as within it. On 16 measured enthalpies of reductive elimination (of H2, CH4, SiH4 or a halogen, mostly from groups 13 and 14), ωB97M-V is off by a mean of 11 kJ/mol (3.7%), and passes the marks that were set beforehand."], "members": [{"member": "BMe2(NEt2)", "ωB97M-V": 73.2, "PBE0-D3(BJ)": 84.3, "r²SCAN-D4": 75.8, "ωB97M(2)": 75.7, "CCSD(T)": 71.5}, {"member": "AlMe2(NEt2)", "ωB97M-V": 70.7, "PBE0-D3(BJ)": 84.1, "r²SCAN-D4": 74.8, "ωB97M(2)": 72.9, "CCSD(T)": 68.0}, {"member": "GaMe2(NEt2)", "ωB97M-V": 73.4, "PBE0-D3(BJ)": 86.4, "r²SCAN-D4": 77.9, "ωB97M(2)": 76.2, "CCSD(T)": 71.7}, {"member": "InMe2(NEt2)", "ωB97M-V": 73.3, "PBE0-D3(BJ)": 86.9, "r²SCAN-D4": 78.5, "ωB97M(2)": 76.6, "CCSD(T)": 72.2}], "agreement": {"margin": 4.0, "all methods": {"on_each_member's_sign": {"agree": 4, "disagree": 0}, "on_each_pair's_order": {"agree": 0, "disagree": 0, "too_close_to_tell": 6}}, "PBE0-D3(BJ) against ωB97M-V": {"on_each_member's_sign": {"agree": 4, "disagree": 0}, "on_each_pair's_order": {"agree": 0, "disagree": 0, "too_close_to_tell": 6}, "mean_difference": 12.8, "mean_absolute_difference_as_percent_of_the_mean_size": 17.6, "mean_absolute_difference_in_changes_between_members_as_percent_of_their_mean_size": null}, "r²SCAN-D4 against ωB97M-V": {"on_each_member's_sign": {"agree": 4, "disagree": 0}, "on_each_pair's_order": {"agree": 0, "disagree": 0, "too_close_to_tell": 6}, "mean_difference": 4.1, "mean_absolute_difference_as_percent_of_the_mean_size": 5.6, "mean_absolute_difference_in_changes_between_members_as_percent_of_their_mean_size": null}, "ωB97M(2) against ωB97M-V": {"on_each_member's_sign": {"agree": 4, "disagree": 0}, "on_each_pair's_order": {"agree": 0, "disagree": 0, "too_close_to_tell": 6}, "mean_difference": 2.7, "mean_absolute_difference_as_percent_of_the_mean_size": 3.7, "mean_absolute_difference_in_changes_between_members_as_percent_of_their_mean_size": null}, "CCSD(T) against ωB97M-V": {"on_each_member's_sign": {"agree": 4, "disagree": 0}, "on_each_pair's_order": {"agree": 0, "disagree": 0, "too_close_to_tell": 6}, "mean_difference": -1.8, "mean_absolute_difference_as_percent_of_the_mean_size": 2.5, "mean_absolute_difference_in_changes_between_members_as_percent_of_their_mean_size": null}}}, {"quantity": "the saddle point's enthalpy over the separate reactants at 298 K, in kJ/mol", "methods_and_checks": ["Single points, in Gaussian bases, on PBE0-D3(BJ) structures, with shared vibrational and spin–orbit terms. CCSD(T) is in a triple-zeta basis, with MP2's correction to quadruple zeta. A member may never have been made. The check that follows covers only the members that are marked as within it. A check on 9 measured activation energies (of β-hydride elimination from alkyls of B, Al and Ga, and of the decay of SiH4, Si2H6 and GeH4) missed its marks, as only 5 gave a saddle in PBE0. With ωB97M-V added for such saddles, 9 of the same cases give one, and ωB97M-V is off by a mean of 10 kJ/mol (6.3%), and most on Si2H6, whose saddle lies under its products. Its changes between like molecules are 83% off, and too few are clear for a verdict."], "members": [{"member": "BMe2(NEt2)", "ωB97M-V": 341.8, "PBE0-D3(BJ)": 338.9, "r²SCAN-D4": 330.4, "ωB97M(2)": 347.1, "CCSD(T)": 347.1}, {"member": "AlMe2(NEt2)", "ωB97M-V": 289.4, "PBE0-D3(BJ)": 280.2, "r²SCAN-D4": 276.9, "ωB97M(2)": 293.2, "CCSD(T)": 292.9}, {"member": "GaMe2(NEt2)", "ωB97M-V": 280.8, "PBE0-D3(BJ)": 272.4, "r²SCAN-D4": 268.3, "ωB97M(2)": 284.6, "CCSD(T)": 283.1}, {"member": "InMe2(NEt2)", "ωB97M-V": 259.1, "PBE0-D3(BJ)": 248.3, "r²SCAN-D4": 242.7, "ωB97M(2)": 261.9, "CCSD(T)": 258.6}], "agreement": {"margin": 4.0, "all methods": {"on_each_member's_sign": {"agree": 4, "disagree": 0}, "on_each_pair's_order": {"agree": 6, "disagree": 0}}, "PBE0-D3(BJ) against ωB97M-V": {"on_each_member's_sign": {"agree": 4, "disagree": 0}, "on_each_pair's_order": {"agree": 6, "disagree": 0}, "mean_difference": -7.83, "mean_absolute_difference_as_percent_of_the_mean_size": 2.7, "mean_absolute_difference_in_changes_between_members_as_percent_of_their_mean_size": 9.5}, "r²SCAN-D4 against ωB97M-V": {"on_each_member's_sign": {"agree": 4, "disagree": 0}, "on_each_pair's_order": {"agree": 6, "disagree": 0}, "mean_difference": -13.2, "mean_absolute_difference_as_percent_of_the_mean_size": 4.5, "mean_absolute_difference_in_changes_between_members_as_percent_of_their_mean_size": 5.8}, "ωB97M(2) against ωB97M-V": {"on_each_member's_sign": {"agree": 4, "disagree": 0}, "on_each_pair's_order": {"agree": 6, "disagree": 0}, "mean_difference": 3.92, "mean_absolute_difference_as_percent_of_the_mean_size": 1.3, "mean_absolute_difference_in_changes_between_members_as_percent_of_their_mean_size": 2.9}, "CCSD(T) against ωB97M-V": {"on_each_member's_sign": {"agree": 4, "disagree": 0}, "on_each_pair's_order": {"agree": 6, "disagree": 0}, "mean_difference": 2.65, "mean_absolute_difference_as_percent_of_the_mean_size": 1.0, "mean_absolute_difference_in_changes_between_members_as_percent_of_their_mean_size": 7.2}}}]}